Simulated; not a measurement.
{"subject": "Diffusion of one Al adatom on Ru(0001)", "series": ["Adatoms on Ru(0001), in which the adatom changes", "Al adatoms on metals' close-packed faces, in which the substrate's metal changes"], "substrate": "The cell has Ru₆₄ and one adatom, in 10.79 × 10.79 Å at 60°, and is 21.9 Å high. It was cut from the hcp crystal (a = 2.697 Å in r²SCAN+rVV10, and r²SCAN+rVV10's c/a of 1.577), with close-packed rows along x, and its lowest 32 atoms are held. The clean slab was relaxed in each semilocal method, also from one random shake, which found nothing lower by over 0.02 eV. No other reconstruction was tried, whatever the real face does.", "method": {"r²SCAN+rVV10": "Plane-wave PAW in the DFT code, with a cutoff of 450 eV (the middle of a smooth one), 3 × 3 k-points centred on Γ, Gaussian smearing of 0.15 eV extrapolated to zero, and a dipole correction. Sites and saddles were run without spin, unless a test of each found a lower magnetic state. Each site and saddle is converged to 0.03 eV/Å on DFT's own forces, and each saddle's DFT curvature along its path is negative or nearly zero, unless a doubt says otherwise. Forces had an SCF tolerance of 1e-6 eV an atom, which is looser than the default. Each energy had the default, and the program's search for lower electronic states.", "PBEsol": "Converged in the same way at its own lattice constant (-0.2%), with a cutoff of 420 eV. Its points began at r²SCAN+rVV10's, and it had no search of its own for other sites or paths.", "RPBE": "Converged in the same way at its own lattice constant (+1.4%), with a cutoff of 420 eV. Its points began at r²SCAN+rVV10's, and it had no search of its own for other sites or paths.", "search": "The learned potential PET-MAD-S v1.6.0 and then PET-OMAD-S v1.0.0, corrected to this case's 12 r²SCAN+rVV10 points, proposed the structures. From 6 unlike places it found 2 sites and traced 2 paths between sites, and 4 exchanges with one surface atom, of which DFT followed the lowest if it came within about 0.6 eV of the hops. Every energy here is DFT's, but which sites a saddle joins, and the stability of each point in other directions, rest on that corrected potential. An exchange that DFT didn't follow can still end far below the adatom's lowest site.", "left_out": "The energies have no zero-point or thermal part, and no spin–orbit coupling. The cell is neutral, and the surface has no defects but those named."}, "known_errors": ["Against 87 measured barriers on flat faces, mostly of metals, r²SCAN+rVV10's median error is 26% (0.08 eV), more often too high than too low, which misses our mark of 20%. Between cases that share an adatom or a substrate and differ by over 0.1 eV, it has the right order in 169 of 186 pairs, with a mean error of 47% of the mean difference. The measurements have errors too, and those of different laboratories sometimes differ severalfold. On the 67 that all three have, the median errors are 25% in r²SCAN+rVV10, 26% in PBEsol and 19% in RPBE.", "Against 26 measured adsorption energies of metal atoms, nearly all on metals, r²SCAN+rVV10's median error is 26% (0.53 eV; always guessing the measured median gives 15%), and it binds too strongly in 21. That misses our mark of 10%.", "A harder search from other starts, begun on another potential, was made for 24 random cases of this sort. It changed none of 31 barriers by over 0.03 eV, and 2 more had a value in only one of the searches. Rearranged structures are only met by chance, and it met one over 0.1 eV below the usual search's lowest in 1 of those cases. In one its lowest site was 1.6 eV (20%) higher.", "In 15 random cases on flat metals, two more layers with a finer k-mesh and more vacuum changed barriers by a mean of 0.01 eV (2% of their mean size) and at most 0.03 eV, and adsorption energies by a mean of 0.04 eV (1% or less of their mean size) and at most 0.14 eV. In 1 case the larger cell gave no barrier. In one more the two cells' lowest sites were unlike structures, 2.8 eV apart.", "In 11 random cases on flat metals, a wider cell changed barriers by a mean of 0.01 eV (3% of their mean size) and at most 0.07 eV, and adsorption energies by a mean of 0.04 eV (1% of their mean size) and at most 0.11 eV. In one more the two cells' lowest sites were unlike structures, 1.1 eV apart."], "meanings": "An adsorption energy is from the clean slab and the free atom, and is negative where the atom binds. A barrier for hopping is the highest saddle on the lowest route that was found from the adatom's lowest site to a copy of it, less that site's energy. A structure counts as rearranged, and not as a site, if an atom of the slab has left its place, or if the adatom lies over 2 Å below where it would touch the slab from above (by covalent radii).", "doubts": ["Some of these results are doubtful; see the notes after them."], "energies_eV": {"barrier for hopping, in the easiest direction": {"r²SCAN+rVV10": 0.199, "PBEsol": 0.18, "RPBE": 0.17}, "adsorption energy": {"r²SCAN+rVV10": -4.505, "PBEsol": -4.5, "RPBE": -3.736}}, "agreement_between_methods": ["The barrier for hopping spans 0.029 eV among these 3 methods, or 16% of their mean size.", "The adsorption energy spans 0.769 eV among these 3 methods, or 18% of their mean size.", "They agree on the sign of each energy that more than one of them gives."], "rates_per_second": {"about": "At 25, 100, 250 and 400 °C, for crossing one copy of that saddle from the site that its barrier counts from, by transition-state theory with no tunnelling or recrossing. Every method takes r²SCAN+rVV10's prefactors, which treat the adatom alone, on a held slab, as a quantum harmonic oscillator. The prefactors haven't been checked against measurements, and an error of 0.1 eV in a barrier changes a rate 49-fold at 25 °C and 5.6-fold at 400 °C.", "hopping, in the easiest direction": {"prefactor": "3.9e12, 3.8e12, 3.8e12, 3.8e12 (from vibrations of 5.0, 5.0 and 9.5 THz at the site, and 6.6 and 9.5 THz across the saddle)", "note": "The barrier is under 3 kT from 400 °C in RPBE. The motion is then no longer by separate hops, and the rate is only a scale.", "r²SCAN+rVV10": "1.7e9, 7.9e9, 4.6e10, 1.2e11", "PBEsol": "3.5e9, 1.4e10, 7.1e10, 1.7e11", "RPBE": "5.2e9, 1.9e10, 8.8e10, 2.0e11", "fastest_over_slowest": "3.1, 2.5, 1.9, 1.6"}}, "routes_in_r²SCAN+rVV10": {"barrier for hopping, in the easiest direction": "Routes of this height span the whole plane. On the corrected potential one of them has 2 moves, of 1.6 and 1.6 Å, and advances by (-2.7, 0.0) Å."}, "sites_and_saddles_in_r²SCAN+rVV10": {"lowest site": {"place": "an hcp hollow (above an atom of the second layer)", "nearest_neighbours_A": "3 Ru at 2.46", "height_over_the_clean_slab's_outermost_atom_A": 1.83, "most_displaced_atom_of_the_slab": "Ru, by 0.11 Å", "adatom's_Bader_charge_e": 1.17, "adatom's_Hirshfeld_moment_muB": 0.0, "change_in_the_work_function_eV": -0.36, "atoms_around_the_adatom_A": "Al 0.00 0.00 0.00; Ru 1.44 -0.83 -1.81; Ru 0.00 1.66 -1.81; Ru -1.44 -0.83 -1.81; Ru 2.70 1.56 -1.83; Ru 0.00 -3.12 -1.83; Ru -2.70 1.56 -1.83; Ru 0.00 0.00 -3.88"}, "saddle of the hop": {"energy_over_the_lowest_site_eV": 0.199, "place": "a bridge", "nearest_neighbours_A": "2 Ru at 2.39, 1 Ru at 2.85", "height_over_the_clean_slab's_outermost_atom_A": 1.9, "most_displaced_atom_of_the_slab": "Ru, by 0.11 Å", "adatom's_Bader_charge_e": 1.09, "adatom's_Hirshfeld_moment_muB": 0.0, "change_in_the_work_function_eV": -0.4, "adatom's_rough_share_of_the_motion_along_the_path": 0.97, "atoms_around_the_adatom_A": "Al 0.00 0.00 0.00; Ru 0.59 -1.35 -1.88; Ru -0.87 1.18 -1.89; Ru 1.88 1.08 -1.86; Ru -2.17 -1.25 -1.87; Ru 0.53 3.42 -1.90; Ru 3.23 -1.25 -1.90; Ru -0.82 -0.48 -3.96; Ru -3.53 1.08 -1.90; Ru -0.83 -3.60 -1.90"}, "other site 1": {"energy_over_the_lowest_site_eV": 0.137, "place": "an fcc hollow (above no atom of the second layer)", "nearest_neighbours_A": "3 Ru at 2.47", "height_over_the_clean_slab's_outermost_atom_A": 1.88, "most_displaced_atom_of_the_slab": "Ru, by 0.08 Å", "adatom's_Bader_charge_e": 1.14, "adatom's_Hirshfeld_moment_muB": 0.0, "change_in_the_work_function_eV": -0.4, "atoms_around_the_adatom_A": "Al 0.00 0.00 0.00; Ru -1.41 0.81 -1.85; Ru 1.41 0.81 -1.85; Ru 0.00 -1.63 -1.85; Ru 0.00 3.11 -1.88; Ru -2.70 -1.56 -1.88; Ru 2.70 -1.56 -1.88"}}, "clean_surface": {"work_function_eV": {"r²SCAN+rVV10": 5.15, "PBEsol": 5.18, "RPBE": 4.85}, "top_layer's_d_band_centre_from_the_Fermi_level_eV": {"r²SCAN+rVV10": {"Ru": -1.57}}}, "free_atom": {"moment_muB": {"r²SCAN+rVV10": 1.0, "PBEsol": 1.0, "RPBE": 1.0}}, "notes_on_the_results": {"doubts": ["For the saddle of the hop, the program warned in r²SCAN+rVV10 that it couldn't rule out a lower magnetic state."]}, "run_times": ["r²SCAN+rVV10 relaxation of a bulk metal in the DFT code (2 atoms): 12 s on 8 vCPUs (AMD EPYC).", "r²SCAN+rVV10 relaxation of a clean slab (64 atoms): 898 s on 16 vCPUs (AMD EPYC).", "search for sites and paths on the learned potential PET-MAD-S v1.6.0 (65 atoms): 223 s on 8 vCPUs (AMD EPYC).", "r²SCAN+rVV10 single points that steer the search in the DFT code, 2 runs (65 atoms): 34 to 363 s each on 16 vCPUs (Intel Xeon).", "search for sites and paths on the learned potential PET-OMAD-S v1.0.0, corrected to the DFT points so far, 2 runs (65 atoms): 128 to 173 s each on 8 vCPUs (AMD EPYC).", "r²SCAN+rVV10 points that settle a minimum, and its search for lower states, in the DFT code, 2 runs (65 atoms): 874 to 1,564 s each on 16 vCPUs (AMD EPYC, Intel Xeon 6975P-C).", "r²SCAN+rVV10 points that settle a saddle, and its search for lower states, in the DFT code (65 atoms): 2,793 s on 16 vCPUs (Intel Xeon).", "r²SCAN+rVV10 single point of a clean slab, with the search for lower states, in the DFT code (64 atoms): 752 s on 16 vCPUs (AMD EPYC).", "r²SCAN+rVV10 states of a free atom in the DFT code (1 atoms): 222 s on 8 vCPUs (AMD EPYC).", "r²SCAN+rVV10 single points for the adatom's vibrations in the DFT code, 2 runs (65 atoms): 277 to 309 s each on 16 vCPUs (Intel Xeon 6975P-C).", "PBEsol relaxation of a bulk metal in the DFT code (2 atoms): 8 s on 8 vCPUs (AMD EPYC).", "PBEsol relaxation of a clean slab, 2 runs (64 atoms): 13 to 207 s each on 16 vCPUs (AMD EPYC).", "PBEsol single point of a clean slab, with the search for lower states, in the DFT code (64 atoms): 151 s on 16 vCPUs (AMD EPYC).", "PBEsol states of a free atom in the DFT code (1 atoms): 65 s on 8 vCPUs (AMD EPYC).", "PBEsol points that settle a minimum, and its search for lower states, in the DFT code, 2 runs (65 atoms): 208 to 319 s each on 16 vCPUs (Intel Xeon).", "PBEsol points that settle a saddle, and its search for lower states, in the DFT code (65 atoms): 447 s on 16 vCPUs (Intel Xeon).", "RPBE relaxation of a bulk metal in the DFT code (2 atoms): 8 s on 8 vCPUs (AMD EPYC).", "RPBE relaxation of a clean slab, 2 runs (64 atoms): 14 to 187 s each on 16 vCPUs (AMD EPYC).", "RPBE single point of a clean slab, with the search for lower states, in the DFT code (64 atoms): 196 s on 16 vCPUs (AMD EPYC).", "RPBE states of a free atom in the DFT code (1 atoms): 41 s on 8 vCPUs (AMD EPYC).", "RPBE points that settle a minimum, and its search for lower states, in the DFT code, 2 runs (65 atoms): 214 to 567 s each on 16 vCPUs (AMD EPYC, Intel Xeon Platinum 8259CL).", "RPBE points that settle a saddle, and its search for lower states, in the DFT code (65 atoms): 249 s on 16 vCPUs (Intel Xeon)."]}